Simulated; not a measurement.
{"formula": "C14H10O2N2Br2", "space_group": "P-1", "property": "band gap", "method": {"name": "HSE06, without phonons or spin–orbit coupling, but for the values that name the coupling", "program": "dft", "known_error": ""}, "notes": ["HSE06's band edges were sought on its k-mesh, at points where the ground state's bands lie at or near their edges, and where its own levels pointed to a narrower gap. So a place that symmetry doesn't fix is usually taken from those bands, and is only rough.", "Coordinates of k are in the reciprocal axes of the conventional cell."], "structure": {"cell": {"a": 6.348, "b": 7.099, "c": 7.728, "alpha": 81.25, "beta": 80.41, "gamma": 72.26}, "sites": [["C", "2i", 0.0191, 0.1827, 0.1285], ["C", "2i", 0.0925, 0.0893, 0.2947], ["C", "2i", 0.108, 0.6466, 0.2029], ["C", "2i", 0.1153, 0.2955, 0.8239], ["C", "2i", 0.1796, 0.2124, 0.9867], ["C", "2i", 0.208, 0.7621, 0.8986], ["C", "2i", 0.2677, 0.6756, 0.0646], ["H", "2i", 0.157, 0.5812, 0.3314], ["H", "2i", 0.2699, 0.0497, 0.3075], ["H", "2i", 0.2916, 0.8607, 0.6641], ["H", "2i", 0.353, 0.1666, 0.0087], ["H", "2i", 0.4409, 0.6321, 0.0856], ["O", "2i", 0.3674, 0.7928, 0.7699], ["N", "2i", 0.0479, 0.9515, 0.5736], ["Br", "2i", 0.3329, 0.3279, 0.6288]], "relaxed_in": "r²SCAN+rVV10", "starting_structure": "a measured one from the Crystallography Open Database"}, "values": {"band_gap_eV": 2.55, "gap_type": "indirect", "valence_top_at": "zone-boundary point k = (0.5, 0.5, 0.5)", "conduction_bottom_at": "zone-boundary point k = (0, 0, 0.5)", "least_direct_gap_eV": 2.79, "least_direct_gap_at": "near k = (0.25, 0.28, 0.54)", "band_gap_with_spin_orbit_eV": 2.55}, "ground_state": {"method": "r²SCAN+rVV10", "program": "dft", "energy_above_hull_meV_per_atom": 337, "band_gap_eV": 1.9, "magnetic_order": "none"}, "notes_on_the_results": {"notes": ["Spin–orbit coupling doesn't change the gap in r²SCAN on this structure, and so is taken not to change HSE06's.", "The remaining notes are on the crystal's structure and ground state.", "Its volume ends 7% smaller than in the measured structure from which it began. The calculation leaves out thermal and zero-point expansion."]}, "run_times": {"this_property": ["HSE06 single point with band energies (30 atoms, 36 k-points, bands at 9 k-points): 26 s on 16 vCPUs (AMD EPYC).", "r²SCAN single point, 2 runs (30 atoms): 6 s (36 k-points) and 9 s (140 k-points) on 16 vCPUs (AMD EPYC).", "r²SCAN single point with band energies, 4 runs (30 atoms, 36 k-points): from 6 s (bands at 30 k-points) to 9 s (bands at 129 k-points) on 16 vCPUs (AMD EPYC), summing to 29 s.", "r²SCAN+SOC single point with band energies (30 atoms, 36 k-points, with a search for the band edges over many further k-points): 11 s on 16 vCPUs (AMD EPYC).", "Together these used 22 vCPU-minutes.", "Of these, the runs added for a study of the band edges with spin–orbit coupling (methods run: r²SCAN, r²SCAN+SOC) used 15 vCPU-minutes.", "A calculation may also rest on runs that weren't added for it."]}}